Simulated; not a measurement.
{"formula": "CuC10N2H6I4Br2", "space_group": "P-1", "property": "relaxed structure and formation energy", "method": {"name": "r²SCAN+rVV10", "program": "dft", "known_error": "On molecular and organic crystals with hydrogen in our tests, none with a Hubbard U, it put 14 formation energies 0.1 eV per atom below their measured enthalpies, and made volumes 5% too small, on average. Its competing phases and elements may have used any of our builds. Put on one zero, their energies agreed within 0.13 meV per atom in nine of ten, but about one magnetic run in fifty ended in another state."}, "notes": ["The values with spin–orbit coupling rest on a further run, with no atom moved and the spins started along c. All the others leave it out.", "The hull is built from a list of measured and predicted phases of these elements, in the same method. Most of those were relaxed by a learned potential and then loosely by DFT, which in a few left the potential's cell as it was.", "In our tests the cohesive energies of 22 transition metals missed by 0.4 eV per atom on average, and a compound carries its elements' errors in proportion.", "The formation energy leaves out zero-point energy, which matters with so much hydrogen.", "The cohesive energy is relative to free atoms, and not to free molecules.", "An organic compound can lie far above the hull and still keep, since its bonds change only over high barriers.", "A label such as C1 counts that element's sites, in the structure's order.", "Our list of phases has no other structure of this formula, so none was compared.", "r²SCAN binds monovalent Cu in halides too weakly against divalent Cu and the metal, by 0.3 to 0.5 eV for each Cu atom in our tests against measurement. So it makes the real CuCl, CuBr and CuI unstable, and halides with less Cu too stable.", "Without a U, the gap in r²SCAN+rVV10 of a compound with moments on an open d shell can be several times too narrow.", "r²SCAN+rVV10 can choose the wrong magnetic order, or give one to a crystal that really has none."], "caution": "Some of these results are doubtful; see the notes after them.", "structure": {"cell": {"a": 6.602, "b": 8.471, "c": 8.576, "alpha": 71.57, "beta": 75.02, "gamma": 90.41}, "sites": [["Cu", "1a", 0, 0, 0], ["C", "2i", 0.0614, 0.3953, 0.1838], ["C", "2i", 0.097, 0.2772, 0.1014], ["C", "2i", 0.138, 0.6076, 0.7101], ["C", "2i", 0.2495, 0.8381, 0.7826], ["C", "2i", 0.2953, 0.7267, 0.693], ["N", "2i", 0.0556, 0.8358, 0.8827], ["H", "2i", 0.1678, 0.5173, 0.6433], ["H", "2i", 0.1863, 0.4877, 0.1668], ["H", "2i", 0.3669, 0.932, 0.7752], ["I", "2i", 0.3962, 0.2621, 0.9489], ["I", "2i", 0.3995, 0.2551, 0.4643], ["Br", "2i", 0.1007, 0.8108, 0.248]], "relaxed_in": "r²SCAN+rVV10", "before_relaxation": {"source": "a measured one from the Crystallography Open Database", "space_group": "P-1", "cell": {"a": 6.698, "b": 8.585, "c": 8.669, "alpha": 71.64, "beta": 74.67, "gamma": 89.95}, "sites": [["Cu", "1a", 0, 0, 0], ["C", "2i", 0.0628, 0.3919, 0.1861], ["C", "2i", 0.0979, 0.2746, 0.1039], ["C", "2i", 0.1304, 0.613, 0.7076], ["C", "2i", 0.2435, 0.8376, 0.7799], ["C", "2i", 0.2876, 0.727, 0.6929], ["N", "2i", 0.0508, 0.8362, 0.8813], ["H", "2i", 0.1565, 0.5407, 0.6457], ["H", "2i", 0.1678, 0.4714, 0.1692], ["H", "2i", 0.348, 0.9148, 0.7688], ["I", "2i", 0.3935, 0.2602, 0.9528], ["I", "2i", 0.4117, 0.2575, 0.4654], ["Br", "2i", 0.0941, 0.8114, 0.2411]]}}, "values": {"formation_energy_eV_per_atom": 0.063, "energy_above_hull_meV_per_atom": 308, "cohesive_energy_eV_per_atom": 4.48, "band_gap_eV": 1.14, "gap_is_direct": false, "least_direct_gap_eV": 1.42, "density_g_per_cm3": 3.36, "volume_Å3_per_atom": 17.5, "magnetic_order": "ferromagnetic", "kind_of_order_is_decided_in_this_method": false, "net_moment_μB_per_formula_unit": 1.0, "formation_energy_with_spin_orbit_eV_per_atom": 0.067, "band_gap_with_spin_orbit_eV": 1.12, "dimensions_of_bonding": 0, "is_polar": false, "nearest_neighbours_Å": {"C–H": 1.08, "C–N": 1.33, "C–C": 1.38, "Cu–N": 1.95, "C–I": 2.09, "Cu–Br": 2.48}, "neighbours": {"Cu": "2 N at 1.95 Å (180° apart) and 2 Br at 2.48 Å [CuN₂Br₂ square]", "C1 and C3": "1 H at 1.08 Å and 2 C at 1.39 Å (C–C–C 119°)", "C2": "1 N at 1.33 Å, 1 C at 1.39 Å (N–C–C 122°) and 1 I at 2.10 Å", "C4": "1 H at 1.08 Å, 1 N at 1.34 Å and 1 C at 1.38 Å (N–C–C 121°)", "C5": "2 C at 1.38 and 1.39 Å (119° apart) and 1 I at 2.09 Å", "N": "2 C at 1.33 and 1.34 Å (120° apart) and 1 Cu at 1.95 Å", "H1, H2 and H3": "1 C at 1.08 Å", "I1 and I2": "1 C at 2.09 to 2.10 Å", "Br": "1 Cu at 2.48 Å"}, "lowest_mixture_of_other_formulas": [{"formula": "C", "share_of_atoms": 0.4}, {"formula": "NH4Br", "space_group": "P-43m", "share_of_atoms": 0.36, "formation_energy_eV_per_atom": -0.6, "structure_is_from": "the Materials Project"}, {"formula": "I2", "share_of_atoms": 0.12}, {"formula": "Cu3I4", "space_group": "P-43m", "share_of_atoms": 0.07, "formation_energy_eV_per_atom": -0.217, "structure_is_from": "OQMD"}, {"formula": "CuBr2", "space_group": "C2/m", "share_of_atoms": 0.03, "formation_energy_eV_per_atom": -0.422, "structure_is_from": "the Materials Project"}, {"formula": "N2", "space_group": "P4_2/mnm", "share_of_atoms": 0.02, "formation_energy_eV_per_atom": -0.047, "structure_is_from": "the Materials Project"}], "energy_above_that_mixture_meV_per_atom": 308}, "measured": ["Measured at an unlisted temperature: a = 6.698 Å, b = 8.585 Å, c = 8.669 Å, α = 71.64°, β = 74.67° and γ = 89.95° (Alwahsh et al., New Journal of Chemistry, 2022; COD 7061849). The relaxed volume is 3.7% smaller. In the measured cell, the relaxed fractional coordinates put every atom but H within 0.09 Å of its measured place, and every H within 0.23 Å. A measured place of H is often rough, above all where it was found with X-rays, which hardly see H and put it too near the atom that it is bonded to.", "Measured: volume 18.18 Å³/atom (293 K, diffraction)."], "notes_on_the_results": {"notes": ["DFT reaches this structure both by itself and after a learned potential has taken the relaxation's first steps. No distortion of lower symmetry was looked for, except any that an order of spins or orbitals brings, so the crystal may be unstable against one.", "Another state ties with parallel spins, which are shown by convention.", "The lowest orders that were compared lie within 1 meV per magnetic atom of each other, so in this method the crystal would order only below about 10 K, if at all, unless other pairs of spins couple more strongly.", "The strongest bonds, judged by their lengths, form separate CuC₁₀N₂H₆I₄Br₂ groups, and the shortest contact between those is H–Br at 3.03 Å. Between atoms other than H it is C–C at 3.40 Å.", "The formation energy is relative to fcc Cu, graphite, N₂ molecules, H₂ molecules, solid I₂ and solid Br₂.", "The magnetic order is undecided, since the lowest states are too close to rank with confidence.", "The gap depends on the order: in r²SCAN+rVV10 and on the same k-points, another state, with opposed spins and no net moment, has a gap that is 0.05 eV wider.", "The band gap runs from the top of the valence bands at the zone-boundary point k = (0.5, 0, 0.5) in the majority spin to the bottom of the conduction bands at a point near k = (0.1, 0.38, 0.19) in the other. The least direct gap within one spin lies at a point near k = (0, 0.27, 0.52). Here k is in the reciprocal axes of the conventional cell."]}, "run_times": {"relaxation_and_ground_state": ["The learned potential PET-MAD, first guess at the structure, which DFT may not use (25 atoms): 19 s on 4 vCPUs (AMD EPYC).", "r²SCAN+rVV10 single point, 17 runs: from 5 s (25 atoms, 18 k-points, light settings) to 15 s (25 atoms, 24 k-points, spin-polarised) on 16 vCPUs, summing to 2.8 min.", "r²SCAN+rVV10 relaxation, 5 runs (spin-polarised): from 21 s (25 atoms, 18 k-points, 8 steps) to 52 s (50 atoms, 48 k-points, 2 steps) on 16 vCPUs (AMD EPYC), summing to 2.7 min.", "r²SCAN+rVV10 single point with band energies, 4 runs (25 atoms, spin-polarised): from 15 s (18 k-points, bands at 20 k-points) to 48 s (96 k-points, bands at 117 k-points) on 16 vCPUs (AMD EPYC), summing to 2.3 min.", "r²SCAN+rVV10+SOC single point with band energies (25 atoms, 18 k-points, bands at 20 k-points): 49 s on 16 vCPUs (AMD EPYC).", "Together these used 2.3 vCPU-hours."]}}